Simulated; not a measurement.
{"case": "Sb in place of Ge at the interface of PtGe₂(100) on Ge(001)", "method": "The results below are calculated by density functional theory, and not measured. Each follows the name of its functional. The learned potential PET-MAD relaxed 253 starting structures. From its lowest, undistorted sites and displacements of the best, r²SCAN in our DFT code (PAW, 500 eV, Gaussian smearing of 0.1 eV) relaxed 30 to 0.02 eV/Å on a shifted 3×3 k-mesh, and gave the listed sites' values on 5×5. The slab has a dipole correction. Its two ends are held, at the distance that PET-MAD's relaxation or else the clean cell gave, unless r²SCAN's stress across it was over 0.3 GPa and so reset that. HSE06, also in our DFT code, ran on the whole cell at r²SCAN's structures. Its value is its difference from r²SCAN on 2×2, added to r²SCAN's. Taking that on 2×2 with another shift instead moves the energies and shifts that are given by up to 0.07 eV. For 5 of HSE06's sites our DFT code warned that a state with a gap or unpaired electrons might lie lower, which wasn't pursued. Band edges are the bulk crystal's in the same functional, placed in the cell by the potential at its atoms. For the lower density, only each region's lowest site, and any undistorted rival of a distorted one, were relaxed again by r²SCAN in a wider cell, with spin where they had it and values on 3×3. The meshes leave a change of under about 0.03 eV between the densities unresolved. A site has spin only where a moment is given. Nothing has spin–orbit coupling.", "check_against_measurements": "This method failed its check against measurements: r²SCAN missed 14 segregation and partition energies at silicides and germanides by 0.46 eV (root mean square), against 0.28 eV for guessing zero, though nearly all of those rest on one study each and about half weren't at equilibrium. Its shifts at the lowest site missed 22 measured changes in the effective barrier, mostly at unknown densities of dopant, by 0.26 eV, against 0.29 eV for guessing no change, and had the right sign for only 11 of the 15 that were 0.1 eV or more. No measurement tested the segregation energy from the semiconductor's interior, which site is lowest, the barriers themselves, or any value in HSE06 or at the lower density.", "numerical_checks": "In 24 cases at contacts, r²SCAN single points in VASP came within 0.08 eV of our DFT code's for one segregation energy each and any shift, and a finer k-mesh moved those by up to 0.04 eV. A longer search found no lower site for that energy but for a form of Se in Si that only a dense sheet can take. A slab thinner by a fifth moved four dopants' energies at one contact by up to 0.07 eV from the semiconductor's interior and 0.13 eV from the metal's.", "limits": "This is one ordered interface at 0 K, with one dopant atom in each cell. It has no steps, dislocations, vacancies, clusters or second phases, which can dominate a real sample, and nothing tests whether so much of the dopant would dissolve.", "interface": "Calculated figures here are r²SCAN's, unless another method is named. PtGe₂ (CaCl₂ type, space group Pnnm, with a = 6.22, b = 5.76 and c = 2.97 Å before straining) is laid with its (100) face on Ge(001), and its [0 1 0] direction along the semiconductor's [1 0 0]. The semiconductor has r²SCAN's own lattice, and the contact is strained to fit it, by −1.5% along that direction and −4.4% across it. That leaves it under a mean compression of 4.5 GPa, which a relaxed film lacks. That stress raises a dopant's energy inside the contact by about 0.14 eV for each 5 Å³ that it adds, and does the opposite for one that shrinks the crystal. This orientation was picked because it fits a small cell, and needn't be the one in which a real film grows. The Ge ends in a plane of 4 Ge, with 2 bonds between those atoms. The next plane has 3 Ge, and the one over it 3 Pt and 1 Ge. At the interface, 1 Ge lies off the contact's own sites, and is counted with it. The bonds from the semiconductor to the contact, up to 1.2 times the sum of the covalent radii, are 2 Ge–Pt of 2.55 to 2.57 Å and 2 Ge–Ge of 2.43 to 2.45 Å. The contact lacks 1 Pt, whose site 1.7 Å over the boundary is empty. The slab has 30 Å of the semiconductor under 14 Å of the contact. The contact's far face is held on the strained crystal's sites, and is bare. Hydrogen closes every bond of the semiconductor's far face. In r²SCAN the Fermi level lies in or close to the valence band, so carriers bend the bands, by 0.16 eV between a depth of 8 Å and where the barrier is read. The learned potential PET-MAD searched over where each crystal ends and how the two lie, with single atoms of Pt and Ge added or removed, and r²SCAN relaxed 10 of its lowest structures. The lowest of those was taken. Short anneals with that potential then found no lower arrangement of the same atoms. The search may have missed a lower structure, and kept only abrupt ones, so any mixing or further reaction of the two crystals is left out. The structure wasn't compared with a measured one.", "definitions": "The segregation energy is that of the cell with Sb on the lowest site found at the interface, less that with it on the lowest found in one side's interior, both in place of Ge. It is negative where the dopant prefers the interface, which reaches from about 3.9 Å under the boundary to 3.2 Å over it. The boundary is the height at which Ge, below, meets PtGe₂. The energies in sites count from that lowest site at the interface. Every cell is neutral and has one dopant, so in an interior too the dopants form a sheet. Its carriers can pass to the other side, 1 to 2 nm away, so that reference isn't a bulk crystal's at a set Fermi level. The shift is the doped cell's barrier for electrons less the clean cell's, from the electrostatic potential at the deep atoms of each side, so that it includes any band bending in the first 1 to 2 nm. The barrier for holes changes by as much the other way. A barrier lies between the Fermi level and a band edge of bulk Ge, and is negative where the Fermi level is in that band. Sb was also tried in place of Pt or as an interstitial, with DFT only where the potential put that near the lowest. Sites that replace different atoms are compared at the chemical potentials that the crystals Ge and PtGe₂ set.", "warnings": ["HSE06 had a coarse k-mesh here, on which other contacts' shifts were up to about 0.1 eV off.", "Some of these results are doubtful; see the notes after them."], "dopant_density_in_1e14_per_cm2": 1.55, "segregation_energy_eV": {"from the interior of Ge": {"r2SCAN": -1.34, "HSE06": -1.37}, "from the interior of PtGe₂": {"r2SCAN": -0.76, "HSE06": -0.72}}, "electron_barrier_shift_eV": {"r2SCAN": -0.1, "HSE06": -0.18}, "lowest_site_at_the_interface": {"relaxed_in": "r2SCAN", "place": "the first atomic layer of Ge", "sort": "in place of Ge", "height_over_the_boundary_A": -0.9, "neighbours": "3 Ge at 2.67 to 2.74 Å and 1 Pt at 2.73 Å", "replaces_atom": 96}, "partition_energy_eV": {"inside PtGe₂ less inside Ge": {"r2SCAN": -0.58, "HSE06": -0.65}}, "barriers_eV": {"r2SCAN": {"clean": {"for electrons": 0.48, "for holes": -0.13}, "doped": {"for electrons": 0.38, "for holes": -0.03}}, "HSE06": {"clean": {"for electrons": 0.81, "for holes": -0.06}, "doped": {"for electrons": 0.63, "for holes": 0.12}}}, "at_a_lower_density_in_r2SCAN": {"dopant_density_in_1e14_per_cm2": 0.78, "segregation_energy_eV": {"from the interior of Ge": -1.07, "from the interior of PtGe₂": -0.79}, "electron_barrier_shift_eV": -0.01, "neighbours_at_the_interface": "3 Ge at 2.67 to 2.74 Å and 1 Pt at 2.72 Å"}, "sites": [{"relaxed_in": "r2SCAN", "place": "the interior of Ge", "sort": "in place of Ge", "height_over_the_boundary_A": -16.5, "neighbours": "4 Ge at 2.64 Å", "replaces_atom": 40, "counts_as_the_interface": false, "energy_eV": {"r2SCAN": 1.34, "HSE06": 1.37}, "raises_the_upper_ends_levels_against_the_lowers_by_eV": {"r2SCAN": 0.89}}, {"relaxed_in": "r2SCAN", "place": "the seventh atomic layer of Ge", "sort": "in place of Ge", "height_over_the_boundary_A": -9.4, "neighbours": "4 Ge at 2.63 to 2.64 Å", "replaces_atom": 45, "counts_as_the_interface": false, "energy_eV": {"r2SCAN": 1.05}, "raises_the_upper_ends_levels_against_the_lowers_by_eV": {"r2SCAN": 0.83}}, {"relaxed_in": "r2SCAN", "place": "the third atomic layer of Ge", "sort": "in place of Ge", "height_over_the_boundary_A": -3.7, "neighbours": "3 Ge at 2.61 to 2.66 Å", "replaces_atom": 76, "largest_move_of_another_atom_A": 0.9, "counts_as_the_interface": true, "energy_eV": {"r2SCAN": 0.55, "HSE06": 0.57}, "electron_barrier_shift_eV": {"r2SCAN": -0.02, "HSE06": -0.03}}, {"relaxed_in": "r2SCAN", "place": "the first atomic layer of Ge", "sort": "in place of Ge", "height_over_the_boundary_A": -1.2, "neighbours": "4 Ge at 2.59 to 2.75 Å", "replaces_atom": 90, "counts_as_the_interface": true, "energy_eV": {"r2SCAN": 0.28}, "electron_barrier_shift_eV": {"r2SCAN": -0.09}}, {"relaxed_in": "r2SCAN", "place": "the first atomic layer of Ge", "sort": "in place of Ge", "height_over_the_boundary_A": -0.9, "neighbours": "3 Ge at 2.68 to 2.74 Å and 1 Pt at 2.71 Å", "replaces_atom": 78, "counts_as_the_interface": true, "energy_eV": {"r2SCAN": 0.05, "HSE06": 0.04}, "electron_barrier_shift_eV": {"r2SCAN": -0.1, "HSE06": -0.17}}, {"relaxed_in": "r2SCAN", "place": "the first atomic layer of Ge", "sort": "in place of Ge", "height_over_the_boundary_A": -0.9, "neighbours": "3 Ge at 2.67 to 2.74 Å and 1 Pt at 2.73 Å", "replaces_atom": 96, "counts_as_the_interface": true, "energy_eV": {"r2SCAN": 0.0, "HSE06": 0.0}, "electron_barrier_shift_eV": {"r2SCAN": -0.1, "HSE06": -0.18}}, {"relaxed_in": "r2SCAN", "place": "the first atomic layer of PtGe₂", "sort": "in place of Ge", "height_over_the_boundary_A": 0.5, "neighbours": "2 Pt at 2.69 Å and 2 Ge at 2.71 to 2.87 Å", "replaces_atom": 115, "moved_off_that_site_A": 0.5, "counts_as_the_interface": true, "energy_eV": {"r2SCAN": 0.18}, "electron_barrier_shift_eV": {"r2SCAN": 0.0}}, {"relaxed_in": "r2SCAN", "place": "the interior of PtGe₂", "sort": "in place of Ge", "height_over_the_boundary_A": 7.2, "neighbours": "3 Ge at 2.60 to 2.90 Å and 3 Pt at 2.64 to 2.65 Å", "replaces_atom": 148, "counts_as_the_interface": false, "energy_eV": {"r2SCAN": 0.77}}, {"relaxed_in": "r2SCAN", "place": "the interior of PtGe₂", "sort": "in place of Ge", "height_over_the_boundary_A": 7.2, "neighbours": "3 Ge at 2.59 to 2.90 Å and 3 Pt at 2.64 Å", "replaces_atom": 130, "counts_as_the_interface": false, "energy_eV": {"r2SCAN": 0.76, "HSE06": 0.72}}], "change_in_an_electrons_potential_energy": {"about": "In r²SCAN, with the dopant on that lowest site: the median over the other atoms in slices of 4 Å, against the deep atoms of Ge.", "height_over_the_boundary_A": [-30, -26, -22, -18, -14, -10, -7, -2, 2, 6, 10, 14], "eV": [0.01, 0.01, 0.0, -0.01, -0.05, -0.08, -0.14, -0.19, 0.09, 0.09, 0.1, 0.1]}, "structures": {"about": "Cartesian positions in Å, both relaxed in r²SCAN. The doped one has the lowest site at the interface, and began from PET-MAD's relaxed structure. Atoms count from 1.", "cell": [[8.0261, 0.0, 0.0], [0.0, 8.0261, 0.0], [0.0, 0.0, 60.1303]], "boundary_z": 38.45, "held_atoms": [1, 2, 8, 9, 15, 16, 22, 23, 29, 30, 31, 32, 33, 34, 35, 36, 125, 126, 127, 134, 135, 136, 143, 144, 145, 152, 153, 154], "clean": ["Ge 4.003 6.323 7.824", "Ge 6.010 1.957 9.153", "Ge 6.010 3.968 10.569", "Ge 8.017 0.004 11.986", "Ge 8.018 2.011 13.406", "Ge 1.998 6.018 14.826", "Ge 1.999 -0.001 16.248", "Ge 4.003 2.310 7.824", "Ge 6.010 5.970 9.153", "Ge 6.010 7.981 10.569", "Ge 8.017 4.017 11.986", "Ge 8.018 6.024 13.405", "Ge 1.999 2.005 14.826", "Ge 1.999 4.012 16.247", "Ge 8.016 6.323 7.825", "Ge 1.997 1.957 9.153", "Ge 1.997 3.968 10.569", "Ge 4.004 0.004 11.986", "Ge 4.005 2.011 13.405", "Ge 6.012 6.018 14.826", "Ge 6.012 -0.001 16.247", "Ge 8.016 2.310 7.824", "Ge 1.997 5.970 9.153", "Ge 1.997 7.981 10.569", "Ge 4.004 4.017 11.986", "Ge 4.005 6.024 13.405", "Ge 6.012 2.005 14.826", "Ge 6.012 4.012 16.248", "H 4.003 7.830 7.563", "H 4.003 5.673 6.441", "H 4.003 1.660 6.441", "H 4.003 3.817 7.563", "H 8.016 7.830 7.564", "H 8.016 5.673 6.441", "H 8.016 3.816 7.563", "H 8.017 1.659 6.441", "Ge 4.006 4.012 17.669", "Ge 4.006 6.018 19.091", "Ge 6.013 2.006 20.512", "Ge 6.014 4.012 21.936", "Ge 8.018 -0.001 23.355", "Ge 8.020 2.005 24.779", "Ge 2.000 6.024 26.200", "Ge 2.003 0.000 27.632", "Ge 3.995 4.017 29.040", "Ge 4.006 -0.001 17.669", "Ge 4.007 2.005 19.090", "Ge 6.014 6.017 20.512", "Ge 6.014 8.024 21.931", "Ge 8.023 4.010 23.355", "Ge 8.023 6.018 24.774", "Ge 2.004 1.999 26.196", "Ge 2.003 4.009 27.607", "Ge 4.023 8.016 29.041", "Ge 8.019 4.012 17.669", "Ge 8.020 6.018 19.090", "Ge 2.001 2.004 20.512", "Ge 2.001 4.011 21.932", "Ge 4.010 8.024 23.355", "Ge 4.009 2.005 24.775", "Ge 6.018 6.012 26.196", "Ge 6.016 8.021 27.608", "Ge 0.011 4.006 29.042", "Ge 8.019 -0.001 17.669", "Ge 8.020 2.005 19.091", "Ge 2.000 6.019 20.512", "Ge 2.001 -0.001 21.936", "Ge 4.006 4.012 23.355", "Ge 4.008 6.018 24.779", "Ge 6.013 2.010 26.201", "Ge 6.017 4.014 27.632", "Ge 8.008 0.004 29.042", "Ge 4.001 6.016 30.476", "Ge 6.002 2.046 31.899", "Ge 6.015 4.030 33.393", "Ge 7.922 0.041 34.725", "Ge 7.917 2.011 36.277", "Ge 1.904 6.772 37.614", "Ge 4.019 2.004 30.447", "Ge 6.029 5.976 31.871", "Ge 6.016 8.010 33.214", "Ge 0.096 3.963 34.729", "Ge 0.066 6.020 36.062", "Ge 2.053 1.307 37.280", "Ge 0.003 6.018 30.451", "Ge 2.023 1.959 31.869", "Ge 2.007 3.989 33.218", "Ge 4.114 7.995 34.734", "Ge 4.075 2.026 36.078", "Ge 6.080 5.267 37.272", "Ge 8.019 2.005 30.477", "Ge 1.986 6.055 31.903", "Ge 2.006 0.015 33.395", "Ge 3.909 4.066 34.734", "Ge 3.943 6.041 36.274", "Ge 5.896 2.728 37.663", "Ge 5.584 7.928 40.185", "Ge 7.633 2.417 40.875", "Ge 6.511 7.632 42.515", "Pt 4.154 7.310 43.352", "Ge 7.845 0.924 44.115", "Pt 5.246 2.291 40.111", "Ge 2.864 1.926 39.508", "Ge 5.675 4.622 40.979", "Ge 4.546 1.680 42.499", "Pt 2.166 1.254 43.299", "Ge 5.877 2.928 44.156", "Pt 1.299 6.274 40.043", "Ge 6.926 6.067 39.400", "Ge 1.355 0.619 40.957", "Ge 0.546 5.702 42.398", "Pt 6.250 5.265 43.320", "Ge 1.812 6.915 44.137", "Pt 3.283 4.283 40.315", "Ge 0.987 3.880 39.406", "Ge 3.584 6.655 40.967", "Ge 2.578 3.647 42.576", "Pt 0.229 3.292 43.246", "Ge 3.901 4.961 44.173", "Pt 7.234 0.247 46.475", "Ge 4.868 7.942 45.663", "Ge 7.607 2.618 47.276", "Ge 6.561 7.590 48.795", "Pt 4.212 7.254 49.643", "Pt 7.261 0.266 52.797", "Ge 4.893 7.931 51.963", "Ge 7.622 2.634 53.630", "Ge 7.859 0.872 50.472", "Pt 5.230 2.279 46.491", "Ge 2.861 1.900 45.641", "Ge 5.596 4.633 47.301", "Ge 4.549 1.578 48.802", "Pt 2.193 1.231 49.644", "Pt 5.254 2.273 52.797", "Ge 2.886 1.911 51.963", "Ge 5.615 4.641 53.630", "Ge 5.859 2.873 50.474", "Pt 1.227 6.264 46.484", "Ge 6.880 5.918 45.653", "Ge 1.577 0.608 47.290", "Ge 0.536 5.592 48.798", "Pt 6.218 5.232 49.651", "Pt 1.241 6.286 52.797", "Ge 6.899 5.925 51.963", "Ge 1.603 0.627 53.630", "Ge 1.846 6.888 50.472", "Pt 3.221 4.264 46.480", "Ge 0.853 3.920 45.619", "Ge 3.590 6.634 47.294", "Ge 2.548 3.578 48.794", "Pt 0.204 3.241 49.634", "Pt 3.248 4.279 52.797", "Ge 0.880 3.918 51.963", "Ge 3.609 6.647 53.630", "Ge 3.846 4.886 50.470"], "doped": ["Ge 4.003 6.323 7.652", "Ge 6.010 1.957 8.981", "Ge 6.015 3.967 10.399", "Ge 8.023 0.001 11.818", "Ge 8.027 2.006 13.239", "Ge 2.009 6.012 14.662", "Ge 2.013 -0.008 16.085", "Ge 4.003 2.310 7.652", "Ge 6.010 5.970 8.981", "Ge 6.015 7.980 10.399", "Ge 8.023 4.014 11.818", "Ge 8.027 6.019 13.239", "Ge 2.009 1.999 14.661", "Ge 2.013 4.005 16.084", "Ge 8.016 6.323 7.652", "Ge 1.997 1.957 8.981", "Ge 2.002 3.967 10.399", "Ge 4.010 0.001 11.818", "Ge 4.014 2.006 13.239", "Ge 6.022 6.012 14.661", "Ge 6.026 -0.008 16.084", "Ge 8.016 2.310 7.652", "Ge 1.997 5.970 8.981", "Ge 2.002 7.980 10.399", "Ge 4.010 4.014 11.818", "Ge 4.014 6.019 13.239", "Ge 6.022 1.999 14.661", "Ge 6.026 4.005 16.085", "H 4.003 7.830 7.391", "H 4.003 5.673 6.268", "H 4.003 1.660 6.268", "H 4.003 3.817 7.390", "H 8.016 7.830 7.391", "H 8.016 5.673 6.268", "H 8.016 3.816 7.390", "H 8.017 1.659 6.268", "Ge 4.021 4.003 17.508", "Ge 4.026 6.008 18.931", "Ge 6.033 1.994 20.356", "Ge 6.038 3.999 21.781", "Ge 8.045 -0.016 23.201", "Ge 8.051 1.989 24.626", "Ge 2.030 6.006 26.054", "Ge 2.036 -0.017 27.489", "Ge 4.035 3.994 28.892", "Ge 4.022 -0.011 17.508", "Ge 4.026 1.995 18.931", "Ge 6.034 6.005 20.355", "Ge 6.038 8.011 21.777", "Ge 8.049 3.996 23.202", "Ge 8.053 6.003 24.624", "Ge 2.034 1.980 26.048", "Ge 2.037 3.989 27.462", "Ge 4.062 7.999 28.896", "Ge 8.034 4.002 17.508", "Ge 8.039 6.008 18.931", "Ge 2.021 1.992 20.354", "Ge 2.025 3.999 21.776", "Ge 4.035 8.008 23.202", "Ge 4.037 1.989 24.623", "Ge 6.049 5.995 26.046", "Ge 6.051 8.005 27.458", "Ge 0.043 3.983 28.895", "Ge 8.034 -0.010 17.508", "Ge 8.038 1.995 18.932", "Ge 2.020 6.007 20.354", "Ge 2.025 -0.014 21.779", "Ge 4.030 3.998 23.203", "Ge 4.036 6.003 24.629", "Ge 6.044 1.992 26.047", "Ge 6.051 3.993 27.480", "Ge 8.041 -0.014 28.899", "Ge 4.048 5.993 30.324", "Ge 6.041 2.022 31.769", "Ge 6.056 4.004 33.270", "Ge 7.989 -0.020 34.568", "Ge 8.109 1.967 36.062", "Ge 1.937 6.743 37.588", "Ge 4.061 1.985 30.308", "Ge 6.069 5.949 31.735", "Ge 6.060 7.980 33.085", "Ge 0.151 3.977 34.591", "Ge 0.143 6.005 35.973", "Ge 2.117 1.257 37.267", "Ge 0.036 5.994 30.304", "Ge 2.063 1.946 31.727", "Ge 2.054 3.982 33.072", "Ge 4.143 7.939 34.588", "Ge 4.014 1.978 35.898", "Ge 6.125 5.409 37.192", "Ge 8.054 1.986 30.338", "Ge 2.031 6.031 31.737", "Ge 2.056 -0.017 33.227", "Ge 3.945 4.062 34.609", "Ge 3.945 6.022 36.177", "Sb 5.977 2.701 37.565", "Ge 5.567 7.901 40.199", "Ge 7.631 2.451 40.896", "Ge 6.495 7.642 42.508", "Pt 4.130 7.321 43.360", "Ge 7.823 0.938 44.113", "Pt 5.221 2.272 40.153", "Ge 2.837 1.924 39.517", "Ge 5.643 4.621 40.973", "Ge 4.534 1.682 42.522", "Pt 2.149 1.273 43.286", "Ge 5.862 2.949 44.159", "Pt 1.291 6.283 40.031", "Ge 6.915 6.063 39.391", "Ge 1.324 0.622 40.949", "Ge 0.534 5.709 42.391", "Pt 6.233 5.284 43.305", "Ge 1.791 6.934 44.133", "Pt 3.249 4.276 40.301", "Ge 0.945 3.894 39.361", "Ge 3.564 6.647 40.985", "Ge 2.558 3.666 42.576", "Pt 0.205 3.303 43.256", "Ge 3.884 4.975 44.177", "Pt 7.218 0.256 46.471", "Ge 4.849 7.952 45.668", "Ge 7.589 2.626 47.279", "Ge 6.550 7.600 48.793", "Pt 4.200 7.257 49.645", "Pt 7.261 0.266 52.797", "Ge 4.893 7.931 51.963", "Ge 7.622 2.634 53.630", "Ge 7.854 0.875 50.471", "Pt 5.208 2.290 46.488", "Ge 2.842 1.916 45.634", "Ge 5.584 4.645 47.296", "Ge 4.542 1.584 48.801", "Pt 2.190 1.240 49.639", "Pt 5.254 2.273 52.797", "Ge 2.887 1.912 51.963", "Ge 5.616 4.641 53.630", "Ge 5.850 2.881 50.475", "Pt 1.210 6.276 46.481", "Ge 6.864 5.932 45.642", "Ge 1.563 0.621 47.286", "Ge 0.528 5.598 48.797", "Pt 6.212 5.243 49.646", "Pt 1.241 6.286 52.797", "Ge 6.900 5.925 51.963", "Ge 1.603 0.628 53.630", "Ge 1.837 6.895 50.472", "Pt 3.205 4.279 46.484", "Ge 0.835 3.932 45.629", "Ge 3.572 6.644 47.298", "Ge 2.535 3.590 48.796", "Pt 0.192 3.244 49.636", "Pt 3.248 4.279 52.797", "Ge 0.880 3.918 51.963", "Ge 3.609 6.647 53.630", "Ge 3.842 4.888 50.471"]}, "notes_on_the_results": {"warnings": ["In r²SCAN the Fermi level of the clean and doped cells lies at or past a band edge of Ge. Carriers then limit the shift, which depends on the method's gap and the slab's thickness.", "In HSE06 the Fermi level of the clean cell lies at or past a band edge of Ge. Carriers then limit the shift, which depends on the method's gap and the slab's thickness.", "In r²SCAN the fit leaves PtGe₂ under a mean pressure of 4.5 GPa, which can move a misfitting dopant's energy there by tenths of an eV from a relaxed film's.", "In r²SCAN a site about halfway to the interior of Ge differs from the like site there by −0.29 eV, so that reference depends on its depth or its neighbours.", "In r²SCAN the segregation energy from Ge changes by +0.27 eV at the lower density, so the main value isn't a lone dopant's."]}, "run_times": ["r²SCAN relaxation in our DFT code, 33 runs (155 to 156 atoms): 304 to 1,043 s each on 16 vCPUs (AMD EPYC).", "search of the dopant's sites with the learned potential PET-MAD (155 atoms): 369 s on 16 vCPUs (Intel Xeon).", "r²SCAN single point in our DFT code, 13 runs (2 to 155 atoms): 5 to 148 s each on 16 vCPUs (AMD EPYC).", "r²SCAN single point in our DFT code, 17 runs (155 to 310 atoms): 138 to 442 s each on 32 vCPUs (AMD EPYC, Intel Xeon).", "HSE06 single point in our DFT code, 12 runs (155 atoms): 228 to 560 s each on 32 vCPUs (AMD EPYC).", "r²SCAN relaxation in our DFT code, 4 runs (310 atoms): 620 to 810 s each on 32 vCPUs (AMD EPYC).", "r²SCAN band edges of a bulk crystal in our DFT code, 2 runs (2 atoms): 6 to 7 s each on 16 vCPUs (AMD EPYC).", "HSE06 band edges of a bulk crystal in our DFT code (2 atoms): 9 s on 16 vCPUs (AMD EPYC)."]}